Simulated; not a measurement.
{"formula": "Y4PtGa12", "space_group": "Im-3m", "property": "optical response and colour of a metal", "method": {"name": "r²SCAN", "program": "dft", "known_error": "In our tests on 21 metals, its reflectance near 633 nm missed the measured one by 4 percentage points in the median, but by 19 to 28 in copper, TiN and AuAl₂, and in an earlier test by 38 in VN."}, "notes": ["The spectrum is that of independent particles, without local fields or spin–orbit coupling. The free electrons' damping isn't calculated, but taken as 0.1 eV. The transitions between bands are smeared by 0.1 eV, and their lifetimes, which would smooth peaks and dips, are left out.", "A reflectance is a flat surface's at normal incidence, and the colour is that of its mirror reflection in daylight. They and ε are means over polarisations. The film is free-standing and has that mean ε, and the sunlight is AM1.5G. The sphere is far smaller than the wavelength, and a value for a range is a mean over photon energy.", "The lowest plasmon is taken as the first energy at which ε₁ rises through zero with an ε₂ under 2, or under 5 if that zero is sharp. The strongest peak of energy loss can lie far higher. Over 8 eV ε₁ often grazes zero, so the plasmon can be many eV wide, and another zero could have counted. Its energy hasn't been tested against measurement."], "structure": {"cell": {"a": 8.573}, "sites": [["Y", "8c", 0.25, 0.25, 0.25], ["Pt", "2a", 0, 0, 0], ["Ga", "12d", 0.25, 0, 0.5], ["Ga", "12e", 0.2982, 0, 0]], "relaxed_in": "r²SCAN", "starting_structure": "a calculated one from the Materials Project"}, "values": {"unscreened_plasma_energy_of_free_electrons_eV": 3.66, "lowest_plasmon_eV": 14.61, "interband_onset_eV": null, "reflectance_percent": {"450 nm": 62, "550 nm": 60, "633 nm": 62, "650 nm": 62}, "permittivity_at_633_nm": {"ε1": -5.3, "ε2": 26}, "interband_ε2": {"0.5 eV": 115, "0.75 eV": 75, "1 eV": 46, "1.25 eV": 45, "1.5 eV": 37, "2 eV": 26, "3 eV": 17, "5 eV": 8.5}, "plasmonic_quality_−ε1/ε2_at_633_nm": 0.2, "colour_CIELAB": {"L*": 82, "a*": 1, "b*": -1, "C*": 1}, "sunlight_absorbed_by_an_opaque_piece_percent": 34, "daylight_through_a_10_nm_film_percent": 17, "absorption_of_a_small_sphere_in_water_um2_per_um3": {"400 to 700 nm": 12, "700 to 1350 nm": 3.7}, "mean_interband_ε2_from_800_to_2500_nm": 58}, "ground_state": {"method": "r²SCAN", "program": "dft", "energy_above_hull_meV_per_atom": 0, "magnetic_order": "none"}, "notes_on_the_results": {"notes": ["With the transitions between bands, the lowest plasmon lies at 14.61 eV, where the mean ε₁ rises through zero and ε₂, with the free electrons' part, is 0.24.", "The mean ε₂ of the transitions between bands is already over 1 at 0.3 eV, the lowest energy that is looked at, so no onset is given. A clear window, in which it stays under 1 just above the plasmon, is looked for only where the plasmon lies under 5 eV.", "The absorption of a small sphere of it in water has no strong, clear peak between 0.5 and 5 eV, but rises to 62 μm² per μm³ by 5 eV. The sphere's plasmon needs ε₁ near −3.5 and a small ε₂."]}, "run_times": {"this_property": ["r²SCAN single point with independent-particle optics (17 atoms, 6×6×6 k-mesh, 117 empty bands): 16 min on 4 vCPUs (AMD EPYC)."]}}